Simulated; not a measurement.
{"material": "Pmmn CuTe(001) on I4₁/amd Mo₂N(100)", "family": "joints between two conductors", "design": {"substrate": "Mo2N", "film": "CuTe", "fit": 1}, "method": "One abrupt interface between two stoichiometric slabs in vacuum, at 0 K, with the film strained to the substrate. Indices are on the axes of each space group's standard setting. Each crystal was relaxed beforehand in r²SCAN+rVV10 in VASP. The learned potential PET-MAD ranked its faces and endings, and with D3 chose the arrangement, and but for magnetic metals and some other magnets set the film's thinning and inner displacements and each slab's far face, which DFT holds as they are. r²SCAN+rVV10 in our DFT code (PAW, 480 eV, dipole correction) relaxed up to 6 Å on each side of the interface, and the same atoms of each slab alone, for up to three pairs of endings. The values are those of the pair with the highest work of separation less the cost of its two cuts, which is the potential's less what the bare slabs gain in DFT.", "check_against_measurements": {"summary": "The works were compared with published values for 30 pairs. The 6 pairs of solid elements, whose values rest on estimated surface energies, were 0.27 J/m² off (root mean square), but the 24 of a metal on a carbide, nitride or boride, mostly measured as liquid drops and then raised by 28% (the median by which the solid metals' calculated surface energies exceed their liquids' measured surface tensions), were 1.3 J/m² too high on average, and their differences hardly beat predicting none (1.15 against 1.26 J/m²). The work functions of 41 faces, nearly all of elements, were 0.31 eV off, and 0.11 eV too low on average. Works between other compounds, and the distance, are unchecked. About a fifth of the library was added after this comparison: most of its magnets, ordered alloys and semimetals, every crystal of over 24 atoms, and those with Pr, Nd or a noble gas.", "properties": {"work of separation": {"bar": "missed, with an error in a change of 1.18 J/m², against a bar of 0.45 and 1.44 for predicting no change", "least_change_taken_as_resolved": "1.45 J/m²"}, "contact potential": {"bar": "missed, with an error in a change of 0.41 eV, against a bar of 0.30 and 0.82 for predicting no change", "least_change_taken_as_resolved": "0.45 eV"}}}, "warnings": ["Nothing tests how far the two crystals would react in time, or whether this interface could be grown. Other faces, endings or oxygen contents can give very different values."], "caution": "Some of these results are doubtful; see the notes after them.", "substrate": {"formula": "Mo2N", "space_group": "I4_1/amd", "lattice_lengths_A": [4.255, 4.255, 7.913], "face": "(100)", "cells_in_the_ending": 1, "outer_planes_before_relaxing": "Mo₄N₂, Mo₄N₂ at 2.1 Å", "on_the_relaxed_bare_face": "each element's outermost atom lies at a depth of 0.0 Å for N and 0.3 Å for Mo", "bare_work_function_eV": 4.04}, "film": {"formula": "CuTe", "space_group": "Pmmn", "lattice_lengths_A": [3.195, 3.984, 7.101], "face": "(001)", "cells_in_the_ending": 1, "outer_planes_before_relaxing": "Te, Cu at 1.7 Å, Cu at 2.2 Å", "on_the_relaxed_bare_face": "each element's outermost atom lies at a depth of 0.0 Å for Te and 1.7 Å for Cu", "note": "The lattice lengths are the unstrained crystal's, and the bare levels the strained film's.", "bare_work_function_eV": 4.71}, "fit": "8 cells of CuTe(001) on 3 of Mo₂N(100), with [010] along [001], in 101.0 Å² and 172 atoms; the film is strained by −0.1% and −0.7% in the plane and +0.2% along its normal", "values": {"work_of_separation_J_per_m2": 1.37, "shortest_distance_across_A": 2.69, "contact_potential_eV": 0.67}, "standard_errors": {}, "definitions": {"work_of_separation_J_per_m2": "The energy to part the interface into two relaxed slabs, with the film still strained.", "shortest_distance_across_A": "The shortest distance between an atom of the substrate and one of the film.", "contact_potential_eV": "The film's work function less the substrate's, on the bare faces that join."}, "search": ["the learned potential PET-MAD, with D3's dispersion, relaxed 32 placings, and has a work of separation of 1.39 J/m² for this one", "Mo₂N ends, before relaxing and in one cell of its face, in Mo₄N₂, Mo₄N₂ at 2.1 Å", "CuTe ends, before relaxing and in one cell of its face, in Te, Cu at 1.7 Å, Cu at 2.2 Å"], "other_endings": [], "bonding": "shortest distance across 2.69 Å (Te–Mo, the film's atom first); contacts within 1.17 times their covalent radii and 0.7 Å of both atoms' shortest: Te–Mo 17.8 per nm² at 2.69–3.31 Å", "structure": {"cell_A": [[0.0, 7.913, 0.0], [-12.766, 0.0, 0.0], [0.0, 0.0, 38.4]], "symbols": "Mo Mo Mo Mo N N Mo Mo Mo Mo N N Mo Mo Mo Mo N N Mo Mo Mo Mo N N Mo Mo Mo Mo N N Mo Mo Mo Mo N N Mo Mo Mo Mo N N Mo Mo Mo Mo N N Mo Mo Mo Mo N N Mo Mo Mo Mo N N Mo Mo Mo Mo N N Mo Mo Mo Mo N N Mo Mo Mo Mo N N Mo Mo Mo Mo N N Mo Mo Mo Mo N N Mo Mo Mo Mo N N Mo Mo Mo Mo N N Mo Mo Mo Mo N N Te Cu Cu Te Te Cu Cu Te Te Cu Cu Te Te Cu Cu Te Te Cu Cu Te Te Cu Cu Te Te Cu Cu Te Te Cu Cu Te Te Cu Cu Te Te Cu Cu Te Te Cu Cu Te Te Cu Cu Te Te Cu Cu Te Te Cu Cu Te Te Cu Cu Te Te Cu Cu Te", "substrate_atoms": 108, "positions_from_the_learned_potential_A": [[-6.38, 5.97, 7.39], [-8.51, 7.86, 7.39], [-4.25, 3.79, 7.5], [-6.38, 2.14, 7.5], [-8.51, 5.77, 7.1], [-6.38, 0.15, 7.1], [-4.25, 1.75, 9.49], [-6.38, 4.18, 9.48], [-6.38, 7.83, 9.35], [-8.51, 6.0, 9.35], [-6.38, 2.04, 9.48], [-8.51, 3.88, 9.48], [-6.38, 5.81, 11.59], [-8.51, 0.13, 11.59], [-4.25, 3.86, 11.58], [-6.38, 2.08, 11.58], [-8.52, 5.95, 11.5], [-6.38, 7.89, 11.5], [-4.25, 1.84, 13.65], [-6.38, 4.12, 13.65], [-6.38, 7.85, 13.64], [-8.51, 6.03, 13.66], [-6.39, 2.03, 13.7], [-8.51, 3.93, 13.69], [-6.38, 5.71, 15.73], [-8.53, 0.16, 15.8], [-4.26, 3.84, 15.84], [-6.39, 2.01, 15.8], [-8.51, 5.96, 15.82], [-6.38, 7.81, 15.73], [-4.26, 2.03, 17.8], [-6.36, 3.98, 17.82], [-6.39, 0.01, 17.71], [-8.49, 6.2, 17.96], [-6.4, 1.95, 17.97], [-8.55, 4.14, 17.93], [-2.13, 5.97, 7.39], [-4.26, 7.86, 7.39], [-12.76, 3.79, 7.5], [-2.13, 2.14, 7.5], [-4.26, 5.77, 7.1], [-2.13, 0.15, 7.1], [-12.77, 1.75, 9.49], [-2.13, 4.18, 9.48], [-2.12, 7.83, 9.35], [-4.26, 6.0, 9.35], [-2.13, 2.04, 9.48], [-4.26, 3.88, 9.48], [-2.13, 5.81, 11.59], [-4.25, 0.13, 11.59], [-12.76, 3.86, 11.58], [-2.13, 2.08, 11.58], [-4.26, 5.95, 11.5], [-2.13, 7.89, 11.5], [-0.0, 1.81, 13.64], [-2.13, 4.1, 13.65], [-2.12, 7.81, 13.66], [-4.26, 6.03, 13.66], [-2.13, 2.0, 13.7], [-4.26, 3.93, 13.7], [-2.15, 5.78, 15.8], [-4.23, 0.16, 15.81], [-0.01, 3.93, 15.81], [-2.11, 2.09, 15.85], [-4.27, 5.96, 15.84], [-2.12, 7.89, 15.82], [-12.75, 1.95, 17.83], [-2.14, 3.9, 17.83], [-2.11, 7.64, 17.96], [-4.24, 6.25, 17.96], [-2.17, 1.79, 17.93], [-4.22, 4.17, 17.92], [-10.64, 5.97, 7.39], [-0.0, 7.86, 7.39], [-8.51, 3.79, 7.5], [-10.64, 2.14, 7.5], [-0.0, 5.77, 7.1], [-10.64, 0.15, 7.1], [-8.51, 1.75, 9.49], [-10.64, 4.18, 9.48], [-10.63, 7.83, 9.35], [-0.0, 6.0, 9.35], [-10.64, 2.04, 9.48], [-12.77, 3.88, 9.48], [-10.64, 5.81, 11.59], [-12.76, 0.13, 11.59], [-8.51, 3.86, 11.58], [-10.64, 2.08, 11.58], [-0.01, 5.95, 11.5], [-10.64, 7.89, 11.5], [-8.52, 1.84, 13.66], [-10.63, 4.1, 13.65], [-10.64, 7.82, 13.66], [-12.77, 5.99, 13.64], [-10.65, 2.0, 13.7], [-0.0, 3.9, 13.7], [-10.62, 5.78, 15.8], [-12.76, 0.23, 15.73], [-8.5, 3.85, 15.85], [-10.63, 2.09, 15.84], [-0.01, 6.04, 15.73], [-10.65, 7.9, 15.84], [-8.53, 2.03, 17.83], [-10.64, 3.91, 17.8], [-10.63, 7.6, 17.97], [-0.01, 5.92, 17.71], [-10.61, 1.76, 17.92], [-0.01, 3.97, 17.97], [-0.32, 0.98, 31.3], [-0.31, 2.96, 29.63], [-11.48, 0.99, 29.12], [-11.49, 2.97, 27.46], [-0.38, 1.01, 24.17], [-0.11, 3.07, 22.73], [-11.37, 1.01, 22.1], [-11.41, 3.17, 20.59], [-0.32, 4.94, 31.3], [-0.31, 6.92, 29.63], [-11.48, 4.95, 29.12], [-11.49, 6.93, 27.46], [-0.38, 5.21, 24.05], [-0.48, 7.07, 22.26], [-11.14, 5.18, 22.13], [-12.75, 7.67, 19.77], [-3.51, 0.98, 31.3], [-3.5, 2.96, 29.63], [-1.9, 0.99, 29.12], [-1.91, 2.97, 27.46], [-3.44, 0.97, 24.46], [-3.68, 3.0, 22.88], [-2.12, 1.18, 22.14], [-1.88, 3.35, 20.71], [-3.51, 4.94, 31.3], [-3.5, 6.92, 29.63], [-1.9, 4.95, 29.12], [-1.91, 6.93, 27.46], [-3.47, 4.83, 24.62], [-4.69, 6.78, 23.64], [-2.45, 5.32, 22.29], [-3.2, 7.13, 20.61], [-6.7, 0.98, 31.3], [-6.7, 2.96, 29.63], [-5.09, 0.99, 29.12], [-5.11, 2.97, 27.46], [-6.75, 0.72, 24.05], [-6.51, 2.87, 22.72], [-4.77, 0.75, 22.12], [-5.03, 2.75, 20.58], [-6.7, 4.94, 31.3], [-6.7, 6.92, 29.63], [-5.09, 4.95, 29.12], [-5.11, 6.93, 27.46], [-6.72, 4.93, 24.18], [-6.83, 6.78, 22.26], [-5.03, 4.92, 22.04], [-6.37, 6.18, 19.76], [-9.89, 0.98, 31.3], [-9.89, 2.96, 29.63], [-8.29, 0.99, 29.12], [-8.3, 2.97, 27.46], [-9.86, 1.09, 24.59], [-10.04, 2.95, 22.88], [-8.78, 0.61, 22.28], [-8.28, 2.59, 20.69], [-9.89, 4.94, 31.3], [-9.89, 6.92, 29.63], [-8.29, 4.95, 29.12], [-8.3, 6.93, 27.46], [-9.79, 4.98, 24.45], [-11.16, 7.04, 23.7], [-8.46, 4.77, 22.15], [-9.58, 6.72, 20.6]], "relaxed_positions_A": [[-6.38, 5.97, 7.39], [-8.51, 7.86, 7.39], [-4.25, 3.79, 7.5], [-6.38, 2.14, 7.5], [-8.51, 5.77, 7.1], [-6.38, 0.15, 7.1], [-4.25, 1.75, 9.49], [-6.38, 4.18, 9.48], [-6.38, 7.83, 9.35], [-8.51, 6.0, 9.35], [-6.38, 2.04, 9.48], [-8.51, 3.88, 9.48], [-6.38, 5.81, 11.59], [-8.51, 0.13, 11.59], [-4.25, 3.86, 11.58], [-6.38, 2.08, 11.58], [-8.52, 5.95, 11.5], [-6.38, 7.89, 11.5], [-4.24, 1.9, 13.67], [-6.38, 4.11, 13.67], [-6.38, 7.87, 13.65], [-8.52, 6.05, 13.66], [-6.38, 2.03, 13.68], [-8.5, 3.98, 13.69], [-6.38, 5.75, 15.82], [-8.54, 0.13, 15.8], [-4.24, 3.85, 15.86], [-6.39, 2.02, 15.81], [-8.5, 5.94, 15.83], [-6.38, 7.84, 15.76], [-4.24, 2.0, 17.81], [-6.37, 4.08, 17.86], [-6.39, 0.07, 17.74], [-8.49, 6.18, 17.94], [-6.39, 2.05, 17.94], [-8.55, 4.13, 17.94], [-2.13, 5.97, 7.39], [-4.26, 7.86, 7.39], [-12.76, 3.79, 7.5], [-2.13, 2.14, 7.5], [-4.26, 5.77, 7.1], [-2.13, 0.15, 7.1], [-12.77, 1.75, 9.49], [-2.13, 4.18, 9.48], [-2.12, 7.83, 9.35], [-4.26, 6.0, 9.35], [-2.13, 2.04, 9.48], [-4.26, 3.88, 9.48], [-2.13, 5.81, 11.59], [-4.25, 0.13, 11.59], [-12.76, 3.86, 11.58], [-2.13, 2.08, 11.58], [-4.26, 5.95, 11.5], [-2.13, 7.89, 11.5], [0.0, 1.82, 13.67], [-2.14, 4.04, 13.67], [-2.14, 7.8, 13.66], [-4.25, 6.06, 13.66], [-2.11, 1.96, 13.69], [-4.26, 3.99, 13.69], [-2.15, 5.8, 15.8], [-4.24, 0.12, 15.79], [-0.01, 3.91, 15.81], [-2.15, 2.08, 15.86], [-4.26, 5.94, 15.84], [-2.12, 7.9, 15.83], [-12.75, 1.86, 17.86], [-2.16, 3.92, 17.84], [-2.1, 7.68, 17.94], [-4.28, 6.22, 17.96], [-2.16, 1.81, 17.94], [-4.22, 4.15, 17.92], [-10.64, 5.97, 7.39], [-0.0, 7.86, 7.39], [-8.51, 3.79, 7.5], [-10.64, 2.14, 7.5], [-0.0, 5.77, 7.1], [-10.64, 0.15, 7.1], [-8.51, 1.75, 9.49], [-10.64, 4.18, 9.48], [-10.63, 7.83, 9.35], [-0.0, 6.0, 9.35], [-10.64, 2.04, 9.48], [-12.77, 3.88, 9.48], [-10.64, 5.81, 11.59], [-12.76, 0.13, 11.59], [-8.51, 3.86, 11.58], [-10.64, 2.08, 11.58], [-0.01, 5.95, 11.5], [-10.64, 7.89, 11.5], [-8.52, 1.9, 13.67], [-10.63, 4.03, 13.67], [-10.63, 7.78, 13.66], [-12.76, 5.98, 13.65], [-10.64, 1.95, 13.69], [-0.0, 3.9, 13.68], [-10.63, 5.81, 15.8], [-12.77, 0.18, 15.82], [-8.53, 3.85, 15.85], [-10.63, 2.09, 15.86], [-0.0, 6.01, 15.76], [-10.64, 7.91, 15.84], [-8.54, 2.01, 17.84], [-10.62, 3.93, 17.81], [-10.66, 7.62, 17.95], [-0.01, 5.86, 17.74], [-10.6, 1.79, 17.92], [-0.01, 3.89, 17.94], [-0.24, 0.97, 31.43], [-0.23, 2.95, 29.76], [-11.4, 0.97, 29.25], [-11.41, 2.95, 27.59], [-0.24, 0.94, 24.15], [0.22, 3.04, 22.87], [-11.13, 0.86, 22.12], [-11.34, 3.11, 20.58], [-0.24, 4.92, 31.43], [-0.23, 6.9, 29.76], [-11.4, 4.93, 29.25], [-11.41, 6.91, 27.59], [-0.29, 5.21, 24.03], [-0.34, 7.08, 22.26], [-11.03, 5.1, 22.19], [-12.78, 7.63, 19.76], [-3.43, 0.97, 31.43], [-3.43, 2.95, 29.76], [-1.82, 0.97, 29.25], [-1.84, 2.95, 27.59], [-3.31, 1.06, 24.49], [-3.55, 3.05, 22.86], [-2.02, 1.16, 22.17], [-1.73, 3.33, 20.76], [-3.43, 4.92, 31.43], [-3.43, 6.9, 29.76], [-1.82, 4.93, 29.25], [-1.84, 6.91, 27.59], [-3.37, 4.85, 24.64], [-4.52, 6.86, 23.75], [-2.28, 5.35, 22.3], [-3.23, 7.1, 20.68], [-6.62, 0.97, 31.43], [-6.62, 2.95, 29.76], [-5.02, 0.97, 29.25], [-5.03, 2.95, 27.59], [-6.65, 0.7, 24.05], [-6.21, 2.87, 22.85], [-4.65, 0.83, 22.16], [-4.97, 2.82, 20.57], [-6.62, 4.92, 31.43], [-6.62, 6.9, 29.76], [-5.02, 4.93, 29.25], [-5.03, 6.91, 27.59], [-6.6, 4.96, 24.16], [-6.71, 6.75, 22.27], [-4.8, 5.03, 22.06], [-6.4, 6.22, 19.77], [-9.81, 0.97, 31.43], [-9.81, 2.95, 29.76], [-8.21, 0.97, 29.25], [-8.22, 2.95, 27.59], [-9.71, 1.04, 24.62], [-9.93, 2.88, 22.88], [-8.6, 0.61, 22.28], [-8.13, 2.62, 20.74], [-9.81, 4.92, 31.43], [-9.81, 6.9, 29.76], [-8.21, 4.93, 29.25], [-8.22, 6.91, 27.59], [-9.66, 4.87, 24.51], [-10.98, 6.94, 23.87], [-8.41, 4.77, 22.19], [-9.61, 6.75, 20.71]], "largest_force_eV_per_A": 0.077}, "notes_on_the_results": {"warnings": ["The joined cell has rearranged, moving an atom of Te in CuTe by 1.8 Å, and another search could end elsewhere.", "The crystals have begun to react or mix, and the values include that. These atoms have lost at least half of their shortest bonds to their own crystal, and are bonded to the other: 2 Te of CuTe (from Cu to Mo).", "In the joined cell, through much of the slab of CuTe, some distances between neighbours have changed by about 0.5 Å beyond any strain, so it may no longer have the structure that is named."]}, "run_times": ["structure search with the learned potential PET-MAD and D3 (172 atoms): 341 s on 16 vCPUs (AMD EPYC).", "r²SCAN+rVV10 relaxation of a slab in our DFT code, 3 runs (64 to 172 atoms): 93 to 1,234 s each on 16 vCPUs (AMD EPYC).", "r²SCAN+rVV10 single point of a slab in our DFT code (172 atoms): 300 s on 60 vCPUs (AMD EPYC).", "r²SCAN+rVV10 single point of a slab in our DFT code, 2 runs (64 to 108 atoms): 118 to 162 s each on 16 vCPUs (AMD EPYC)."]}